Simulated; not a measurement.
{"formula": "NaSrCrO4", "space_group": "P2_1/m", "property": "magnetic ground state among collinear orders", "method": {"name": "r²SCAN+U (U = 1 eV on Cr)", "program": "dft", "known_error": "On oxides and halides with a U in our tests, it told rightly whether a magnet has a net moment or is an antiferromagnet in 158 of 184, missed measured ordered moments by 0.3 μB on average, and gave an order to 10 of 11 that really have none. Its competing phases and elements may have used any of our builds. Put on one zero, their energies agreed within 0.13 meV per atom in nine of ten, but about one magnetic run in fifty ended in another state."}, "notes": ["The moments are spins alone, and a site's is that within a sphere whose radius is about 0.4 of its atom's shortest bond.", "A label such as O2 counts that element's sites, in the structure's order."], "caution": "Some of these results are doubtful; see the notes after them.", "structure": {"cell": {"a": 5.645, "b": 5.76, "c": 6.739, "beta": 109.94}, "sites": [["Na", "2e", 0.1505, 0.25, 0.017], ["Sr", "2e", 0.2691, 0.25, 0.5566], ["Cr", "2e", 0.7253, 0.25, 0.1793], ["O", "2e", 0.5406, 0.25, 0.3315], ["O", "2e", 0.5912, 0.25, 0.9192], ["O", "4f", 0.0643, 0.5222, 0.7453]], "relaxed_in": "r²SCAN+U (U = 1 eV on Cr)", "starting_structure": "a calculated one from the Alexandria database"}, "values": {"magnetic_order": "ferromagnetic", "kind_of_order_is_decided_in_this_method": false, "net_moment_μB_per_formula_unit": 1.0, "magnetisation_T": 0.11, "site_moments_μB": {"Cr": 0.76, "O2": -0.03}, "list_of_orders": [{"order": "spins opposed in none of the Cr–Cr pairs at 4.05 Å, none at 5.24 Å, all at 5.37 Å and all at 5.64 Å", "energy_meV_per_magnetic_atom": -0.2}, {"order": "parallel spins", "energy_meV_per_magnetic_atom": 0}, {"order": "spins opposed in none of the Cr–Cr pairs at 4.05 Å, all at 5.24 Å, all at 5.37 Å and all at 5.64 Å", "energy_meV_per_magnetic_atom": 0.1}, {"order": "spins opposed in half of the Cr–Cr pairs at 4.05 Å, half at 5.24 Å, half at 5.37 Å and all at 5.64 Å", "energy_meV_per_magnetic_atom": 0.2}, {"order": "spins opposed in all of the Cr–Cr pairs at 4.05 Å, all at 5.24 Å, none at 5.37 Å and all at 5.64 Å", "energy_meV_per_magnetic_atom": 1.1}]}, "ground_state": {"method": "r²SCAN+U", "program": "dft", "energy_above_hull_meV_per_atom": 26}, "notes_on_the_results": {"notes": ["By their coarse meshes of k-points, the list's energies can be several meV off.", "The magnetic order is undecided, since the lowest states are too close to rank with confidence. One of them has opposed spins and no net moment, and the values are for another.", "No state is clearly lower than this one, of those found from 13 collinear starts. The list's distances and energies, per Cr, are from rougher runs with fewer k-points, on the structure relaxed from parallel spins. With the full k-points, and relaxed only where that promised a gain, the best other state lies 0.2 meV per Cr lower. That is so slight that parallel spins are shown by convention. The gap depends on the order: in r²SCAN+U and on the same k-points, another state, with opposed spins and no net moment, has a gap that is 0.12 eV wider. The list leaves out further states, from +0.4 up.", "The electrons with a U may settle in several states, and this is the lowest that a search found in this cell.", "In our tests on oxides of tetravalent or pentavalent Cr, so narrow a gap in r²SCAN with a U was typically a quarter of HSE06's. So it may be several times too narrow, though the only one that we could set against measurement was too wide."]}}